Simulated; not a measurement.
{"formula": "C7H14Ag2N4S2", "space_group": "P-1", "property": "Bader charges", "method": {"name": "r²SCAN+rVV10, with Bader's analysis of the density", "program": "our DFT code", "known_error": "In our tests on over 100 crystals, our DFT code's and VASP's mean charges of an element differed by 0.01 e in the median, and by about 0.3 e at most, in perchlorates, where our DFT code's match a calculation with all the electrons."}, "notes": ["Sites are numbered by element in the order of the structure's list, and are given only where an element's atoms differ by 0.05 e or more.", "A Bader charge is not an oxidation state: in a salt it's usually smaller, and in an alloy it also counts how the atoms share the space.", "Our own script averages the atoms' charges, and gives any maximum of the density on a bond between two like atoms of a non-metal or metalloid to those atoms.", "The remaining notes are on the crystal's structure and ground state.", "r²SCAN+rVV10 puts Cu's and Ag's filled d levels too high, so such a compound's gap is typically 0.6 to 1.1 eV too narrow, and can close."], "values": {"mean_charges_e": {"Ag": 0.56, "C": 0.26, "N": -1.25, "H": 0.12, "S": 0.16}, "charges_of_unlike_sites_e": {"C1": 0.33, "C2": 0.03, "C3": 0.55, "C4": 0.34, "C5": 0.56, "C6": 0.01, "C7": 0.02, "N1": -1.11, "N2": -1.1, "N3": -1.39, "N4": -1.39, "H1": 0.4, "H2": 0.39, "H3": 0.03, "H4": 0.42, "H5": 0.4, "H6": -0.02, "H7": 0.02, "H8": 0.01, "H9": 0.0, "H10": -0.01, "H11": -0.01, "H12": -0.01, "H13": 0.01, "H14": 0.05}, "mean_basin_volumes_Å3": {"Ag": 21.7, "C": 8.7, "N": 15.8, "H": 5.8, "S": 26.0}}, "structure": {"cell": {"a": 5.872, "b": 6.732, "c": 15.628, "alpha": 85.33, "beta": 84.55, "gamma": 79.87}, "sites": [["Ag", "2i", 0.0626, 0.2313, 0.0492], ["Ag", "2i", 0.145, 0.2695, 0.5239], ["C", "2i", 0.2466, 0.763, 0.3269], ["C", "2i", 0.3635, 0.8745, 0.7934], ["C", "2i", 0.3529, 0.6743, 0.576], ["C", "2i", 0.3951, 0.6521, 0.8224], ["C", "2i", 0.4079, 0.7776, 0.0499], ["C", "2i", 0.4168, 0.0648, 0.2528], ["C", "2i", 0.4606, 0.8443, 0.2867], ["N", "2i", 0.1283, 0.875, 0.4008], ["N", "2i", 0.1717, 0.5887, 0.8529], ["N", "2i", 0.3988, 0.2557, 0.9791], ["N", "2i", 0.4816, 0.2688, 0.4583], ["H", "2i", 0.0632, 1.0196, 0.3802], ["H", "2i", 0.0821, 0.5785, 0.8013], ["H", "2i", 0.1205, 0.7692, 0.2791], ["H", "2i", 0.2023, 0.4479, 0.8831], ["H", "2i", 0.2496, 0.8876, 0.4418], ["H", "2i", 0.2225, 0.9097, 0.7502], ["H", "2i", 0.2947, 0.6047, 0.35], ["H", "2i", 0.3088, 0.9644, 0.8495], ["H", "2i", 0.2787, 0.0891, 0.2085], ["H", "2i", 0.3572, 0.1625, 0.3061], ["H", "2i", 0.4095, 0.1761, 0.6656], ["H", "2i", 0.4797, 0.5633, 0.7687], ["H", "2i", 0.4619, 0.2491, 0.7662], ["H", "2i", 0.5079, 0.6202, 0.8753], ["S", "2i", 0.1166, 0.6006, 0.6216], ["S", "2i", 0.1391, 0.8228, 0.0918]], "relaxed_in": "r²SCAN+rVV10", "starting_structure": "a measured one from the Crystallography Open Database"}, "ground_state": {"method": "r²SCAN+rVV10", "program": "our DFT code", "energy_above_hull_meV_per_atom": 166, "magnetic_order": "none"}, "notes_on_the_results": {"notes": ["The remaining notes are on the crystal's structure and ground state.", "Its volume ends 7% smaller than in the measured structure from which it began. The calculation leaves out thermal and zero-point expansion."]}, "run_times": {"this_property": ["Our DFT code, r²SCAN+rVV10 single point with Bader charges (58 atoms, 72 k-points): 50 s on 16 vCPUs (AMD EPYC)."]}}